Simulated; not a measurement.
{"material": "Mo₀.₂₅W₀.₇₅Se₂ on HfS₂", "family": "stacked monolayers of transition-metal dichalcogenides", "design": {"first": "HfS2", "second": "Mo0.25W0.75Se2"}, "what": "The band offsets of one monolayer on another. The barrier for an electron is the second sheet's conduction edge less the first's, and for a hole the first's valence edge less the second's. Where a sheet's two faces are of different elements, the one named last faces the other sheet. A polar sheet's free structure may be given either way up. No sheet's stability was tested. Structures are Cartesian, in Å.", "method": "Each free sheet is relaxed in r²SCAN+rVV10 within its structure type, after a rough relaxation in PBEsol. Its band edges against the vacuum are HSE06's, with r²SCAN's shift by spin–orbit coupling. A slightly strained common cell, relaxed in r²SCAN+rVV10, adds the dipole that joining makes. It stands for a twisted or incommensurate stack, on which the spacing and binding depend. The sheets' mixing of states and screening of each other are left out, as are excitons, and an alloy is one ordered cell. All is in VASP, without spin polarisation.", "check_against_measurements": {"summary": "Five measured barriers for electrons, all between dichalcogenides of Mo, W or Pt, were missed by 0.07 eV on average, and the difference between two that share a sheet by 0.13 eV, against 0.29 for predicting no change. Three are differences of excitons' energies that neglect their binding, so are probably too small (Baranowski 2017, Catanzaro 2023, Zhao 2024), one is converted from a valence offset (Li 2021, with Goryca 2019's gaps), and the only one from tunnelling spectra was missed by 0.26 eV (Zhang 2025). No polar sheet, no sheet of Zr, Hf or Pd, and no gap or binding energy was checked.", "properties": {"barrier for electrons": {"bar": "missed, with only five measured junctions and four independent changes, where it asks for six of each (their error in a change was 0.13 eV, against 0.29 for predicting none)", "least_change_taken_as_resolved": "0.3 eV"}}, "failed": {"barrier for holes": "an error in a change of 1.12 eV, against a bar of 0.35 and 1.07 for predicting no change, mostly through three doubtful measurements among nine"}}, "first": {"name": "HfS2", "formula": "HfS2", "structure_type": "octahedra, like CdI₂", "edges_against_the_facing_vacuum_eV": {"r2SCAN": {"valence": -6.692, "conduction": -5.065}, "HSE06": {"valence": -6.999, "conduction": -4.911}, "HSE06_with_spin_orbit_shift": {"valence": -6.925, "conduction": -4.918}}, "edges_in_this_cell's_zone": ["Γ", "M"], "gap_eV": 2.007, "least_direct_gap_eV": 2.883, "vacuum_rise_from_far_to_facing_side_eV": 0.0, "before_relaxing": {"symbols": ["S", "Hf", "S"], "cell": [[3.6465, 0.0, 0.0], [-1.82325, 3.157962, 0.0], [0.0, 0.0, 16.877623]], "positions": [[-0.0, 2.105308, 7.0], [0.0, 0.0, 8.438812], [1.82325, 1.052654, 9.877623]]}, "relaxed": {"symbols": ["S", "Hf", "S"], "cell": [[3.628752, 0.0, 0.0], [-1.814376, 3.142591, 0.0], [0.0, 0.0, 16.875097]], "positions": [[-0.0, 2.095061, 7.0], [-0.0, 0.0, 8.437548], [1.814376, 1.04753, 9.875097]]}}, "second": {"name": "Mo0.25W0.75Se2", "formula": "MoW3Se8", "structure_type": "trigonal prisms, with the metals ordered in a 2×2 cell", "edges_against_the_facing_vacuum_eV": {"r2SCAN": {"valence": -5.37, "conduction": -3.743}, "HSE06": {"valence": -5.562, "conduction": -3.591}, "HSE06_with_spin_orbit_shift": {"valence": -5.36, "conduction": -3.618}}, "edges_in_this_cell's_zone": ["K", "K"], "gap_eV": 1.741, "least_direct_gap_eV": 1.741, "vacuum_rise_from_far_to_facing_side_eV": -0.0, "before_relaxing": {"symbols": ["Se", "Mo", "Se", "Se", "W", "Se", "Se", "W", "Se", "Se", "W", "Se"], "cell": [[6.7072, 0.0, 0.0], [-3.3536, 5.808606, 0.0], [0.0, 0.0, 17.349461]], "positions": [[-0.0, 1.936202, 7.0], [0.0, 0.0, 8.674731], [-0.0, 1.936202, 10.349461], [-1.6768, 4.840505, 7.0], [-1.6768, 2.904303, 8.674731], [-1.6768, 4.840505, 10.349461], [3.3536, 1.936202, 7.0], [3.3536, 0.0, 8.674731], [3.3536, 1.936202, 10.349461], [1.6768, 4.840505, 7.0], [1.6768, 2.904303, 8.674731], [1.6768, 4.840505, 10.349461]]}, "relaxed": {"symbols": ["Se", "Mo", "Se", "Se", "W", "Se", "Se", "W", "Se", "Se", "W", "Se"], "cell": [[6.612208, 0.0, 0.0], [-3.306104, 5.72634, 0.0], [0.0, 0.0, 17.330514]], "positions": [[-0.0, 1.909514, 7.0], [-0.0, 0.0, 8.665257], [-0.0, 1.909514, 10.330514], [-1.652416, 4.771583, 7.0], [-1.647469, 2.866394, 8.665257], [-1.652416, 4.771583, 10.330514], [3.306104, 1.90878, 7.003111], [-0.0, 5.719893, 8.665257], [3.306104, 1.90878, 10.327403], [1.652416, 4.771583, 7.0], [1.647469, 2.866394, 8.665257], [1.652416, 4.771583, 10.330514]]}}, "alignment": "type II, with electrons in HfS₂ and holes in Mo₀.₂₅W₀.₇₅Se₂, 0.51 eV apart", "barriers_from_first_into_second_eV": {"electron": 1.228, "hole": -1.493}, "stack": {"principal_strains": [[0.0054, 0.0054], [-0.0053, -0.0053]], "spacing_A": 3.438, "rigid_binding_meV_per_A2": 15.67, "rise_of_second_sheet_by_the_dipole_eV": -0.072, "before_relaxing": {"symbols": ["S", "Hf", "S", "S", "Hf", "S", "S", "Hf", "S", "S", "Hf", "S", "S", "Hf", "S", "S", "Hf", "S", "S", "Hf", "S", "S", "Hf", "S", "S", "Hf", "S", "S", "Hf", "S", "S", "Hf", "S", "S", "Hf", "S", "S", "Hf", "S", "Se", "Mo", "Se", "Se", "W", "Se", "Se", "W", "Se", "Se", "W", "Se", "Se", "Mo", "Se", "Se", "W", "Se", "Se", "W", "Se", "Se", "W", "Se", "Se", "Mo", "Se", "Se", "W", "Se", "Se", "W", "Se", "Se", "W", "Se", "Se", "Mo", "Se", "Se", "W", "Se", "Se", "W", "Se", "Se", "W", "Se"], "cell": [[13.154221, 0.0, 0.0], [-6.57711, 11.39189, 0.0], [0.0, 0.0, 23.544611]], "positions": [[-1.517794, 9.055092, 7.0], [-3.035589, 10.515591, 8.437548], [-3.541521, 8.470893, 9.875097], [2.023727, 8.178793, 7.0], [0.505932, 9.639292, 8.437548], [0.0, 7.594594, 9.875097], [5.565248, 7.302493, 7.0], [4.047453, 8.762992, 8.437548], [3.541521, 6.718294, 9.875097], [9.106769, 6.426194, 7.0], [7.588974, 7.886693, 8.437548], [7.083043, 5.841995, 9.875097], [-0.505931, 5.549895, 7.0], [-2.023726, 7.010394, 8.437548], [-2.529658, 4.965696, 9.875097], [3.03559, 4.673596, 7.0], [1.517795, 6.134095, 8.437548], [1.011863, 4.089397, 9.875097], [6.577111, 3.797296, 7.0], [5.059316, 5.257795, 8.437548], [4.553384, 3.213097, 9.875097], [10.118632, 2.920997, 7.0], [8.600837, 4.381496, 8.437548], [8.094905, 2.336798, 9.875097], [0.505932, 2.044698, 7.0], [-1.011863, 3.505197, 8.437548], [11.636427, 1.460499, 9.875097], [4.047453, 1.168399, 7.0], [2.529658, 2.628898, 8.437548], [2.023726, 0.5842, 9.875097], [7.588974, 0.2921, 7.0], [6.071179, 1.752598, 8.437548], [-1.011863, 11.099791, 9.875097], [4.553385, 10.80769, 7.0], [9.6127, 0.876299, 8.437548], [2.529658, 10.223491, 9.875097], [-5.059315, 9.931391, 7.0], [0.0, 0.0, 8.437548], [6.07118, 9.347192, 9.875097], [-1.333645, 4.916256, 16.544611], [-2.978555, 5.865945, 14.879354], [-1.333645, 4.916256, 13.214097], [1.953646, 4.916256, 16.544611], [0.310001, 5.859532, 14.879354], [1.953646, 4.916256, 13.214097], [10.175666, 2.068648, 16.5415], [1.948724, 3.021179, 14.879354], [10.175666, 2.068648, 13.217208], [0.31, 2.069379, 16.544611], [-1.328724, 3.021178, 14.879354], [0.31, 2.069379, 13.214097], [5.243466, 4.916256, 16.544611], [3.598556, 5.865945, 14.879354], [5.243466, 4.916256, 13.214097], [8.530756, 4.916256, 16.544611], [6.887112, 5.859532, 14.879354], [8.530756, 4.916256, 13.214097], [3.598556, 2.068648, 16.5415], [8.525835, 3.021179, 14.879354], [3.598556, 2.068648, 13.217208], [6.887111, 2.069379, 16.544611], [5.248387, 3.021178, 14.879354], [6.887111, 2.069379, 13.214097], [-4.6222, 10.612201, 16.544611], [0.31, 0.17, 14.879354], [-4.6222, 10.612201, 13.214097], [-1.334909, 10.612201, 16.544611], [-2.978554, 11.555477, 14.879354], [-1.334909, 10.612201, 13.214097], [6.887111, 7.764593, 16.5415], [-1.339831, 8.717124, 14.879354], [6.887111, 7.764593, 13.217208], [-2.978555, 7.765324, 16.544611], [-4.617278, 8.717123, 14.879354], [-2.978555, 7.765324, 13.214097], [1.954911, 10.612201, 16.544611], [6.887111, 0.17, 14.879354], [1.954911, 10.612201, 13.214097], [5.242201, 10.612201, 16.544611], [3.598557, 11.555477, 14.879354], [5.242201, 10.612201, 13.214097], [0.310001, 7.764593, 16.5415], [5.23728, 8.717124, 14.879354], [0.310001, 7.764593, 13.217208], [3.598556, 7.765324, 16.544611], [1.959832, 8.717123, 14.879354], [3.598556, 7.765324, 13.214097]]}, "relaxed": {"symbols": ["S", "Hf", "S", "S", "Hf", "S", "S", "Hf", "S", "S", "Hf", "S", "S", "Hf", "S", "S", "Hf", "S", "S", "Hf", "S", "S", "Hf", "S", "S", "Hf", "S", "S", "Hf", "S", "S", "Hf", "S", "S", "Hf", "S", "S", "Hf", "S", "Se", "Mo", "Se", "Se", "W", "Se", "Se", "W", "Se", "Se", "W", "Se", "Se", "Mo", "Se", "Se", "W", "Se", "Se", "W", "Se", "Se", "W", "Se", "Se", "Mo", "Se", "Se", "W", "Se", "Se", "W", "Se", "Se", "W", "Se", "Se", "Mo", "Se", "Se", "W", "Se", "Se", "W", "Se", "Se", "W", "Se"], "cell": [[13.154221, 0.0, 0.0], [-6.57711, 11.39189, 0.0], [0.0, 0.0, 23.642754]], "positions": [[-1.518862, 9.054501, 7.000754], [-3.036357, 10.51534, 8.430253], [-3.543338, 8.474585, 9.85898], [2.023367, 8.179353, 7.000393], [0.505584, 9.639466, 8.429593], [-0.002036, 7.593719, 9.853072], [5.565626, 7.302179, 7.000021], [4.047981, 8.763849, 8.430383], [3.541798, 6.715005, 9.859328], [9.106359, 6.427642, 7.001598], [7.588961, 7.88662, 8.431076], [7.081124, 5.841887, 9.863601], [-0.505386, 5.549219, 7.000243], [-2.023492, 7.00955, 8.43005], [-2.532461, 4.96533, 9.860583], [3.034034, 4.672444, 7.001549], [1.51818, 6.134394, 8.430232], [1.00896, 4.087849, 9.861996], [6.577133, 3.797332, 7.001252], [5.059287, 5.258055, 8.430998], [4.555363, 3.212485, 9.86259], [10.118416, 2.920584, 7.0], [8.60057, 4.381125, 8.430991], [8.098024, 2.338678, 9.861289], [0.505447, 2.044538, 7.000179], [-1.011637, 3.504619, 8.430893], [11.636575, 1.459927, 9.864057], [4.047176, 1.169366, 7.000095], [2.529242, 2.628775, 8.431167], [2.024092, 0.586696, 9.863159], [7.590664, 0.291646, 7.001738], [6.070389, 1.752828, 8.430509], [-1.010345, 11.102894, 9.854867], [4.554198, 10.807714, 7.000246], [9.612694, 0.876661, 8.430824], [2.53236, 10.220705, 9.856922], [-5.059745, 9.932249, 7.000228], [7e-06, 0.000118, 8.4314], [6.071538, 9.346127, 9.86337], [-1.333813, 4.915917, 16.641731], [-2.978307, 5.864692, 14.97016], [-1.331379, 4.916765, 13.298027], [1.954582, 4.916702, 16.641994], [0.311301, 5.859146, 14.971143], [1.956542, 4.918712, 13.297037], [10.175513, 2.068582, 16.63849], [1.949118, 3.021649, 14.968644], [10.174052, 2.069819, 13.298383], [0.309994, 2.068764, 16.64179], [-1.328281, 3.020862, 14.96865], [0.310742, 2.06905, 13.293837], [5.243254, 4.916083, 16.64143], [3.599166, 5.866622, 14.969823], [5.242871, 4.917607, 13.294634], [8.531544, 4.916721, 16.641768], [6.887627, 5.85929, 14.968694], [8.531279, 4.915502, 13.294358], [3.598278, 2.068493, 16.638583], [8.525594, 3.021433, 14.969169], [3.597957, 2.06751, 13.29884], [6.886984, 2.068896, 16.642351], [5.247793, 3.021505, 14.96917], [6.88376, 2.068493, 13.29739], [-4.622591, 10.611947, 16.641539], [0.309757, 0.169936, 14.968372], [-4.622937, 10.609488, 13.296554], [-1.334251, 10.612732, 16.642754], [3.597921, 0.163204, 14.970332], [-1.336207, 10.609941, 13.303108], [6.88693, 7.764413, 16.638528], [-1.339464, 8.716462, 14.972997], [6.887995, 7.764056, 13.297908], [-2.978648, 7.764567, 16.642716], [-4.616923, 8.716177, 14.969709], [-2.976426, 7.761529, 13.300663], [1.954664, 10.612176, 16.642305], [6.885788, 0.170399, 14.97201], [1.951262, 10.614475, 13.302979], [5.243018, 10.612826, 16.641741], [10.175818, 0.16429, 14.969808], [5.24101, 10.613724, 13.295161], [0.309918, 7.764391, 16.639767], [5.238247, 8.718176, 14.969365], [0.312208, 7.765894, 13.308366], [3.598687, 7.764789, 16.642556], [1.960699, 8.718066, 14.972541], [3.598995, 7.768156, 13.299098]]}}, "run_times": ["r²SCAN+rVV10 relaxation of a free sheet in VASP, on 9×9 k-points (3 atoms): 265 s on 16 vCPUs (Intel Xeon).", "r²SCAN and HSE06 bands of a free sheet in VASP, on 18×18 k-points (3 atoms): 206 s on 16 vCPUs (Intel Xeon).", "r²SCAN bands of a free sheet with spin–orbit coupling in VASP, on 36×36 k-points (3 atoms): 525 s on 16 vCPUs (AMD EPYC).", "r²SCAN+rVV10 relaxation of a free sheet in VASP, on 5×5 k-points (12 atoms): 1,247 s on 16 vCPUs (Intel Xeon).", "r²SCAN and HSE06 bands of a free sheet in VASP, on 6×6 k-points (12 atoms): 261 s on 60 vCPUs (Intel Xeon).", "r²SCAN bands of a free sheet with spin–orbit coupling in VASP, on 6×6 k-points (12 atoms): 199 s on 60 vCPUs (Intel Xeon).", "r²SCAN+rVV10 search for the stack's spacing in VASP, on 2×2 k-points (87 atoms): 2,424 s on 60 vCPUs (AMD EPYC).", "r²SCAN+rVV10 relaxation of the stack in VASP, on 2×2 k-points (87 atoms): 1,552 s on 60 vCPUs (AMD EPYC).", "r²SCAN+rVV10 energy and dipole of the stack in VASP, on 2×2 k-points (87 atoms): 687 s on 60 vCPUs (Intel Xeon).", "r²SCAN+rVV10 energy and dipole of the stack's lower sheet in VASP, on 2×2 k-points (39 atoms): 570 s on 60 vCPUs (Intel Xeon).", "r²SCAN+rVV10 energy and dipole of the stack's upper sheet in VASP, on 2×2 k-points (48 atoms): 634 s on 60 vCPUs (AMD EPYC)."]}